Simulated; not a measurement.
{"formula": "Sr3In4Pb", "space_group": "Cmcm", "property": "surface energy and work function", "of": {"face": "(1 0 0)", "termination": "Sr3In4Pb, with Sr3In4Pb at 2.56 Å beneath it as cut"}, "method": {"name": "r²SCAN on a slab", "program": "dft", "known_error": "In our r²SCAN tests, work functions were 0.2 eV too low on average and up to 0.7 (37 faces of 16 crystals), and five elements' mean surface energies within 21% of measurement; compounds' are untested."}, "notes": ["The surface stress is rough: in our test on one face of a metal, it went from 0.8 to 1.9 N/m with the mesh and the thickness.", "The cut breaks 16.2 Sr–In (3.50 to 3.76 Å), 6.1 Sr–Pb (3.55 to 3.57 Å), 4.1 In–In (2.97 Å) and 4.1 Sr–Sr (4.42 Å) bonds per nm², for the two new faces together.", "The slab is bare and stoichiometric. A learned potential (PET-OMat) chose its cut and starting positions, from which r²SCAN relaxed it. A reconstruction may have been missed, and no other thickness was tried.", "The values leave out spin–orbit coupling."], "values": {"surface_energy_J_per_m2": 0.71, "work_function_eV": 3.49, "tensile_surface_stress_averaged_over_directions_N_per_m": 0.5, "outer_atoms_move_out_from_slab_middle_A": {"In": 0.11, "Sr": 0.01, "Pb": -0.09}}, "structure": {"cell": {"a": 5.126, "b": 11.876, "c": 16.624}, "sites": [["Sr", "4c", 0, 0.1365, 0.25], ["Sr", "8f", 0, 0.4071, 0.1079], ["In", "8f", 0, 0.115, 0.0347], ["In", "8f", 0, 0.2941, 0.5968], ["Pb", "4c", 0, 0.8438, 0.25]], "relaxed_in": "r²SCAN", "starting_structure": "a calculated one from the Materials Project", "slab": {"atoms": 64, "thickness_A": 10.3, "surface_cell": {"a": 11.88, "b": 16.62, "gamma": 90.0}}}, "ground_state": {"method": "r²SCAN", "program": "dft", "energy_above_hull_meV_per_atom": 14, "magnetic_order": "none"}, "run_times": {"this_property": ["The learned potential PET-OMat, first guess at the structure, which DFT may not use (16 atoms): 7 s on 4 vCPUs (Intel Xeon).", "The learned potential PET-OMat, screening and relaxations of candidate slabs, 3 runs (at most 112 atoms): from 26 s (1 face) to 4.6 min (14 faces) on 16 vCPUs, summing to 5.6 min.", "r²SCAN relaxation in a fixed cell, 4 runs (cell with vacuum, 5 steps): from 43 s (32 atoms, 24 k-points) to 74 s (64 atoms, 12 k-points) on 16 vCPUs (AMD EPYC), summing to 3.9 min.", "r²SCAN single point, 8 runs: from 23 s (16 atoms, 484 k-points) to 1.9 min (16 atoms, 520 k-points) on 16 vCPUs (AMD EPYC), summing to 7.4 min.", "Together these used 4.5 vCPU-hours.", "These runs were for 4 cuts of its faces together."]}}